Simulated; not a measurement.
{"formula": "BaGaF6", "space_group": "R-3m", "property": "magnetic ground state among collinear orders", "method": {"name": "r²SCAN", "program": "dft", "known_error": "On oxides and halides that come out as metals without a U in our tests, it told rightly whether a magnet has a net moment or is an antiferromagnet in 25 of 44, and gave moments to 32 of 38 that have no magnetic order. Its competing phases and elements may have used one too. Put on one zero, their energies agreed within 0.13 meV per atom in nine of ten, but about one magnetic run in fifty ended in another state."}, "notes": ["The moments are spins alone, and a site's is that within a sphere whose radius is about 0.4 of its atom's shortest bond.", "r²SCAN can give a metal moments that are too large, or that the real one lacks, and can choose the wrong order."], "caution": "Some of these results are doubtful; see the notes after them.", "structure": {"cell": {"a": 7.328, "c": 7.281}, "sites": [["Ba", "3a", 0, 0, 0], ["Ga", "3b", 0, 0, 0.5], ["F", "18h", 0.1175, 0.8825, 0.6585]], "relaxed_in": "r²SCAN", "starting_structure": "a calculated one from the Alexandria database"}, "values": {"magnetic_order": "ferromagnetic", "kind_of_order_is_decided_in_this_method": false, "net_moment_μB_per_formula_unit": 1.0, "magnetisation_T": 0.1, "site_moments_μB": {"F": 0.16}, "spin_polarisation_at_fermi_level_percent": -100, "whole_band_gap_of_the_insulating_spin_eV": 8.14, "list_of_orders": [{"order": "parallel spins", "energy_meV_per_magnetic_atom": 0}, {"order": "spins opposed in none of the F–F pairs at 2.58 Å and half at 2.75 Å", "energy_meV_per_magnetic_atom": 2.7}, {"order": "spins opposed in 2/3 of the F–F pairs at 2.58 Å and 1/3 at 2.75 Å (0.2 μB on only 1/3 of the F)", "energy_meV_per_magnetic_atom": 11.4}, {"order": "no moments", "energy_meV_per_magnetic_atom": 19.4}]}, "ground_state": {"method": "r²SCAN", "program": "dft", "energy_above_hull_meV_per_atom": 96}, "notes_on_the_results": {"notes": ["By their coarse meshes of k-points, the list's energies can be several meV off.", "The polarisation is averaged over about 0.1 eV, and is negative since it favours the minority spin.", "The magnetic order is undecided, since the lowest states are too close to rank with confidence. One of them has opposed spins and no net moment, and the values are for another.", "This is the lowest state found from 12 collinear starts. The list's distances and energies, per F, are from rougher runs with fewer k-points, on the structure relaxed from parallel spins. With the two compared states relaxed and with the full k-points, the best other state lies 2.4 meV per F higher.", "It is a half-metal, with its gap in the majority spin. The crystal's carriers and moments are those of holes in its anions' p bands. A functional without exact exchange spreads such holes too far, and so can a hybrid on the same symmetric structure. A real crystal would probably trap them, on single anions or in bonds between two, and not be a magnetic metal."]}}